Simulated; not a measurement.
{"formula": "Sc4GeSeS2", "space_group": "P2/m", "property": "plasma frequency and Fermi velocity", "method": {"name": "r²SCAN", "program": "The DFT code and BoltzTraP2 26.3.1", "known_error": "In our tests on 28 metals, its plasma frequencies missed the measured ones by 13% in the median and were mostly too high, most of all in the magnets Fe and FeSn, at 1.7 and 2.6 times the measured."}, "notes": ["BoltzTraP2 interpolated the bands from 15392 irreducible k-points. The sums over the Fermi surface are at 300 K, without spin–orbit coupling. The plasma frequency is Drude's, unscreened. All electrons are taken to have one mean free path λ, which isn't calculated. Correlations that make electrons heavier are left out."], "values": {"plasma_frequency_eV": 4.1, "rms_fermi_velocity_1e5_m_per_s": 5.83, "resistivity_times_mean_free_path_1e-16_ohm_m2": 17.8, "lowest_plasma_frequency_eV": 3.66, "highest_plasma_frequency_eV": 4.47, "resistivity_times_mean_free_path_along_best_axis_1e-16_ohm_m2": 15.9, "resistivity_times_mean_free_path_along_worst_axis_1e-16_ohm_m2": 21.7}, "structure": {"cell": {"a": 6.548, "b": 3.775, "c": 6.592, "beta": 109.29}, "sites": [["Sc", "2m", 0.2615, 0, 0.7663], ["Sc", "2n", 0.252, 0.5, 0.2435], ["Ge", "1a", 0, 0, 0], ["Se", "1f", 0, 0.5, 0.5], ["S", "1e", 0.5, 0.5, 0], ["S", "1g", 0.5, 0, 0.5]], "relaxed_in": "r²SCAN", "starting_structure": "a calculated one from the Alexandria database"}, "ground_state": {"method": "r²SCAN", "program": "dft", "energy_above_hull_meV_per_atom": 19, "magnetic_order": "none"}, "notes_on_the_results": {"notes": ["The plasma frequency is 4.47 eV at 15° from a, 4.13 along b and 3.66 at 15° from the normal to the ab plane, with a root mean square of 4.10. On their own k-mesh, these sums have 0.36 states per eV and atom at the Fermi level.", "The resistivity times λ is 15.9 × 10⁻¹⁶ Ω m² at 13° from a, 16.7 along b and 21.7 at 13° from the normal to the ab plane, with a harmonic mean of 17.8."]}, "run_times": {"this_property": ["r²SCAN single point with band energies, 18 runs (8 atoms, 300 k-points): from 8 s (bands at 134 k-points) to 34 s (bands at 2,565 k-points) on 16 vCPUs (AMD EPYC), summing to 6.7 min.", "BoltzTraP2, band interpolation and Boltzmann transport, 4 runs (8 atoms, 4 bands): from 5 s (134 irreducible k-points) to 34 s (2,610 irreducible k-points) on 4 vCPUs (AMD EPYC), summing to 50 s.", "BoltzTraP2, band interpolation and Boltzmann transport, 2 runs (8 atoms, 4 bands): 3.2 min (7,514 irreducible k-points) and 16 min (15,392 irreducible k-points) on 32 vCPUs (AMD EPYC).", "Together these used 12 vCPU-hours."]}}